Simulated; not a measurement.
{"formula": "In2Se2S", "space_group": "I4_1md", "property": "point defect", "of": {"defect": "interstitial Se"}, "method": {"name": "HSE06 supercell at one k-point, with the atoms held where r²SCAN+rVV10 left them after a search in PBEsol, and corrected for its size", "program": "VASP 6.6.1, with our DFT code for the band gap and the permittivities, and pydefect 0.10.1 for the correction", "known_error": "This sort of defect wasn't checked systematically, but donors' levels deeper than 0.1 eV were 0.3 eV from measured ones on average, and anion vacancies' 0.5 eV."}, "notes": ["Charges from +2 to −2 were calculated, in a supercell of 50 atoms whose images lie 12.0 Å apart. There, at one mean-value k-point, away from Γ, VASP relaxed 22 defect structures with PBEsol, and then, with r²SCAN+rVV10, the best at each charge that the defect held. A relaxation stops, often at its first step in the second functional, once it is predicted to gain under 4 meV more in the first or 8 meV in the second, and that gain is counted. One that runs out of steps may have up to 50 meV left. The size correction (after Kumagai and Oba) uses a static permittivity of 7.1 to 8.3 by axis.", "VASP then ran HSE06 on six of the defect's structures and on the perfect cell, with the atoms held. Those are the states that were stable in r²SCAN or might become so, and the hybrid hasn't tested any other charge. The valence-band top is the perfect cell's highest level, moved by r²SCAN's step from its k-point to the true top, and the gap of 2.4 eV is HSE06's by our DFT code.", "The remaining notes are on the crystal's structure and ground state.", "The gap in r²SCAN+rVV10 is typically 20 to 30% too narrow, by our tests."], "caution": "Some of these results are doubtful; see the notes after them.", "structure": {"cell": {"a": 7.421, "c": 11.952}, "sites": [["In", "8b", 0, 0.2388, 0], ["Se", "8b", 0, 0.24, 0.2171], ["S", "4a", 0, 0, 0.6297]], "relaxed_in": "r²SCAN+rVV10", "starting_structure": "a calculated one from the Alexandria database"}, "values": {"host_band_gap_eV": 2.35, "stable_charges": [2, 0, -2], "transition_levels": [{"charges": "+2/0", "above_valence_band_eV": 0.26, "below_conduction_band_eV": 2.09}, {"charges": "0/-2", "above_valence_band_eV": 2.0, "below_conduction_band_eV": 0.35}]}, "ground_state": {"method": "r²SCAN+rVV10", "program": "our DFT code", "energy_above_hull_meV_per_atom": 86, "magnetic_order": "none"}, "notes_on_the_results": {"notes": ["As the Fermi level rises through the gap, the defect's charge goes from +2 to 0, then −2. (+2/0) lies 0.26 eV above the valence-band top and 2.09 eV below the conduction-band bottom. It takes more than one electron at once (negative U), and there the charge +1 lies 0.36 eV higher. (0/−2) lies 2.00 eV above the valence-band top and 0.35 eV below the conduction-band bottom. It takes more than one electron at once (negative U), and there the charge −1 lies 0.30 eV higher.", "Counting from the valence-band top, the study from r²SCAN+rVV10's energies, in the same gap, has (+2/0) at 0.22 eV; (0/−2) at 1.82 eV.", "At a charge of −2, it has 2 In at 2.59 to 2.63 Å, and one S atom has moved 2.1 Å away from it. At a charge of 0, it has 1 S at 2.24 Å and 1 In at 2.55 Å, and one S atom has moved 1.1 Å away from it. At a charge of +2, it has 3 S at 2.32 to 2.64 Å, and 2 S atoms have moved 1.3 Å towards it.", "At a charge of +2 and 0 at least one starting structure didn't settle, or rearranged the whole cell, and is left out. That near the valence-band top, and at so high a charge, (+2/0) may not lie in the gap at all, given the error of the correction for the cell's size.", "Only its likeliest places were calculated, so a lower one may have been missed. At a charge of −2 it has pushed one S so far that it may have taken that atom's site, and left that atom as the interstitial. The two may then cost less apart. Only the nearest neighbours are listed, so longer bonds may be left out."]}, "run_times": {"this_property": ["Our DFT code, r²SCAN single point, 2 runs (10 atoms): 5 s (3×3×3 k-mesh) and 13 s (5×5×5 k-mesh) on 4 vCPUs (Intel Xeon).", "Our DFT code, r²SCAN single point with band energies, 4 runs (10 atoms): from 9 s (3×3×3 k-mesh, bands at 8 k-points) to 32 s (3×3×3 k-mesh, bands at 42 k-points) on 4 vCPUs (Intel Xeon), summing to 72 s.", "Our DFT code, HSE06 single point with band energies (10 atoms, 3×3×3 k-mesh, bands at 2 k-points): 61 s on 16 vCPUs (AMD EPYC).", "Our DFT code, r²SCAN DFPT Γ-point phonons, permittivity and Born charges with their ground state (10 atoms, 75 k-points, further k-points of its own for the field's response): 85 s on 4 vCPUs (AMD EPYC 9R45).", "pydefect, finite-size charge corrections, 30 runs: 2 to 6 s each on 4 vCPUs, summing to 90 s.", "Its runs, timed or not, include those on the perfect crystal, and the semilocal search for the defect's structures."]}}